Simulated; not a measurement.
{"formula": "Cs3AgS2", "space_group": "R-3c", "property": "relaxed structure and formation energy", "method": {"name": "r²SCAN+rVV10", "program": "dft"}, "notes": ["A learned potential took the relaxation's first steps, and DFT finished it. No distortion of lower symmetry was looked for, except any that an order of spins or orbitals brings, so the crystal may be unstable against one.", "The hull is built from a list of measured and predicted phases of these elements, in the same method. Most of those were relaxed by a learned potential and then loosely by DFT, which in a few left the potential's cell as it was.", "In our tests the cohesive energies of 22 transition metals missed by 0.4 eV per atom on average, and a compound carries its elements' errors in proportion.", "The formation energy is relative to bcc Cs, fcc Ag and orthorhombic S₈.", "r²SCAN+rVV10 puts Cu's and Ag's filled d levels too high, so such a compound's gap is typically 0.6 to 1.1 eV too narrow, and can close."], "structure": {"cell": {"a": 9.363, "c": 18.76}, "sites": [["Cs", "18e", 0.2769, 0, 0.25], ["Ag", "6b", 0, 0, 0], ["S", "12c", 0, 0, 0.1246]], "relaxed_in": "r²SCAN+rVV10", "before_relaxation": {"source": "a calculated one, made by putting other elements into a structure from the Materials Project or the Crystallography Open Database and relaxing it with the learned potential PET-OMat", "space_group": "R-3c", "cell": {"a": 9.594, "c": 19.018}, "sites": [["Cs", "18e", 0.2778, 0, 0.25], ["Ag", "6b", 0, 0, 0], ["S", "12c", 0, 0, 0.1237]]}}, "values": {"formation_energy_eV_per_atom": -1.065, "energy_above_hull_meV_per_atom": 0, "cohesive_energy_eV_per_atom": 3.01, "band_gap_eV": 2.46, "gap_is_direct": true, "least_direct_gap_eV": 2.46, "density_g_per_cm3": 3.99, "volume_Å3_per_atom": 39.56, "magnetic_order": "none", "dimensions_of_bonding": 3, "is_polar": false, "nearest_neighbours_Å": {"Ag–S": 2.34, "Cs–S": 3.5}, "neighbours": {"Cs": "4 S at 3.50 Å [CsS₄, with angles of 84, 107 and 126°]", "Ag": "2 S at 2.34 Å (180° apart)", "S": "1 Ag at 2.34 Å and 6 Cs at 3.50 Å"}, "shortest_distances_of_other_pairs_Å": {"Cs–Ag": 3.76}, "lowest_mixture_of_other_formulas": [{"formula": "Cs2S", "space_group": "Pnma", "share_of_atoms": 0.5, "formation_energy_eV_per_atom": -1.279, "structure_is_from": "the Materials Project"}, {"formula": "CsAgS", "space_group": "Cmcm", "share_of_atoms": 0.5, "formation_energy_eV_per_atom": -0.811, "structure_is_by_analogy": true}], "energy_above_that_mixture_meV_per_atom": -21}, "notes_on_the_results": {"notes": ["Another structure of this formula, one from Alexandria in space group P2_1/c, lies 8 meV per atom above the crystal.", "The relaxed crystal is itself among the listed phases, one from our own calculations.", "No moments survive from a start with parallel spins.", "The band gap is direct, at Γ."], "on_the_method": {"known_error": "On compounds with a large volume per atom in our tests, it missed measured formation enthalpies by 0.06 eV per atom and volumes by 1.7% on average. Its competing phases and elements may have used any of our builds. Put on one zero, their energies agreed within 0.13 meV per atom in nine of ten, but about one magnetic run in fifty ended in another state."}}, "run_times": {"relaxation_and_ground_state": ["r²SCAN+rVV10 single point (12 atoms, 3×3×3 k-mesh, spin-polarised): 20 s on 4 vCPUs (Intel Xeon).", "r²SCAN+rVV10 relaxation (12 atoms, 3×3×3 k-mesh, 6 steps): 11 s on 4 vCPUs (AMD EPYC).", "r²SCAN+rVV10 relaxation (12 atoms, 80 k-points, 2 steps): 8 s on 16 vCPUs (Intel Xeon).", "r²SCAN+rVV10 single point with band energies (12 atoms, 3×3×3 k-mesh, bands at 35 k-points): 5 s on 16 vCPUs (AMD EPYC).", "r²SCAN+rVV10 single point with band energies (12 atoms, 3×3×3 k-mesh, bands at 3 k-points): 6 s on 4 vCPUs (AMD EPYC).", "Together these used 5.9 vCPU-minutes."]}}